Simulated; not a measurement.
{"formula": "RuAs2", "space_group": "Pnnm", "property": "relaxed structure and ground state", "method": {"name": "optB86b-vdW", "program": "VASP 6.6.1", "in_general": "The crystal is relaxed with density functional theory in VASP, a plane-wave PAW code, using optB86b-vdW, a nonlocal van der Waals functional, with spin. DFT starts from a learned potential's guess (PET-MAD or PET-OMat) where that lies near the starting structure, and from the starting structure too where the guess goes far. A few collinear magnetic orders are tried wherever a moment survives, and the relaxation keeps the starting symmetry unless such an order lowers it. All this is at 0 K, for perfectly ordered crystals, without zero-point energy, spin–orbit coupling or a Hubbard U. VASP gives the energies, forces and stresses, and our own optimiser moves the atoms and the cell, with the stress corrected for the finite cutoff."}, "structure": {"cell": {"a": 5.458, "b": 6.209, "c": 2.992}, "sites": [["Ru", "2a", 0, 0, 0], ["As", "4g", 0.1706, 0.3654, 0]], "relaxed_in": "optB86b-vdW", "starting_structure": "a measured one from the Crystallography Open Database", "before_relaxation": {"space_group": "Pnnm", "cell": {"a": 5.428, "b": 6.183, "c": 2.968}, "sites": [["Ru", "2a", 0, 0, 0], ["As", "4g", 0.17, 0.3666, 0]]}}, "values": {"volume_Å3_per_atom": 16.9, "density_g_per_cm3": 8.22, "formation_energy_eV_per_atom": -0.382, "band_gap_eV": 0.44, "least_direct_gap_eV": 0.79, "magnetic_order": "none"}, "measured": ["Measured at an unlisted temperature: a = 5.428 Å, b = 6.183 Å and c = 2.968 Å (Acta Chemica Scandinavica A 31, 253, 1977; COD 9009914). The relaxed volume is 1.8% larger. In the measured cell, the relaxed fractional coordinates put every atom within 0.01 Å of its measured place."], "notes_on_the_results": {"notes": ["Relaxed RuAs₂: space group Pnnm, 6 atoms in the primitive cell, 16.90 Å³ per atom, 8.22 g/cm³", "Neighbours: Ru has 6 As (2 at 2.45 and 4 at 2.48 Å) and 2 Ru at 2.99 Å [RuAs₆ octahedron, angles 74 to 106°]. As has 3 Ru (1 at 2.45 and 2 at 2.48 Å) and 1 As at 2.50 Å.", "Formation energy: −0.382 eV per atom, from hcp Ru (space group P6_3/mmc) and grey As (space group R-3m).", "Magnetism: no moments survive from a start with parallel spins.", "Band gap (optB86b-vdW): 0.44 eV, indirect, from a point near k = (0.5, 0.5, 0.16) to a point near k = (0, 0, 0.25). The least direct gap is 0.79 eV, at a point near k = (0, 0.25, 0.26). Here k is in the reciprocal axes of the conventional cell."]}, "run_times": {"this_calculation": ["VASP, optB86b-vdW single point, 3 runs (6 atoms): from 25 s (54 k-points, spin-polarised, light settings) to 47 s (200 k-points) on 16 vCPUs, summing to 1.9 min.", "The learned potential PET-OMat, finite-difference Hessian to precondition DFT's relaxation (6 atoms): 7 s on 4 vCPUs (Intel Xeon).", "VASP, optB86b-vdW relaxation (6 atoms, 108 k-points, 4 steps): 87 s on 16 vCPUs (Intel Xeon).", "VASP, optB86b-vdW single point with band energies (6 atoms, 200 k-points, bands at 313 k-points): 62 s on 16 vCPUs (AMD EPYC).", "Together these used 71 vCPU-minutes."]}}